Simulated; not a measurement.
{"formula": "Mo2C", "space_group": "R-3m", "property": "electric field gradients and quadrupole couplings", "method": {"name": "r²SCAN", "program": "dft", "known_error": "In our tests on 74 crystals, 83 quadrupole couplings of various elements lay typically 10% from the measured ones, and within 25% four times in five, though small ones can be far off."}, "notes": ["The gradients are for atoms at rest. Vzz is the tensor's principal value of largest size. A coupling is the size of eQVzz/h, for the isotope's tabulated quadrupole moment Q (Stone, IAEA, INDC(NDS)-0833, 2021)."], "caution": "Some of these results are doubtful; see the notes after them.", "structure": {"cell": {"a": 2.979, "c": 14.483}, "sites": [["Mo", "6c", 0, 0, 0.2484], ["C", "3a", 0, 0, 0]], "relaxed_in": "r²SCAN", "starting_structure": "a calculated one from the Alexandria database"}, "values": {"sites": {"Mo": {"Vzz_1e21_V_per_m2": -2.78, "asymmetry": 0.0, "Vzz_axis": "along c", "isotope": "95Mo", "quadrupole_coupling_size_MHz": 1.48, "highest_NQR_line_MHz": 0.444}, "C": {"Vzz_1e21_V_per_m2": 0.28, "asymmetry": 0.0}}}, "ground_state": {"method": "r²SCAN", "program": "dft", "energy_above_hull_meV_per_atom": 69, "magnetic_order": "none"}, "notes_on_the_results": {"notes": ["By Löwdin's projections, Mo's d orbitals hold 5.11 electrons, and dxy + dx²−y² − (dxz + dyz)/2 − dz² is −0.07, with z along the axis of Vzz. These counts move charge from anions to cations, so they compare only between sites with like neighbours, and to about 0.03 electron. A positive imbalance makes Vzz more positive, but uneven p orbitals, which aren't counted, often outweigh it.", "At C, a coarser mesh of k-points may change the gradient by up to a quarter, or by 0.04 × 10²¹ V/m² where it is small.", "The remaining notes are on the crystal's structure and ground state.", "The crystal lies 69 meV per atom above another structure of this formula, one from the Materials Project in space group Pbcn."]}, "run_times": {"this_property": ["r²SCAN single point with electric field gradients (3 atoms, 27,436 k-points): 9 s on 16 vCPUs (AMD EPYC).", "r²SCAN single point with electric field gradients (3 atoms, 10,976 k-points): 16 s on 4 vCPUs (AMD EPYC).", "r²SCAN single point (3 atoms, 5,324 k-points): 13 s on 4 vCPUs (AMD EPYC).", "Together these used 4.3 vCPU-minutes."]}}